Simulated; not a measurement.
{"formula": "Mo0.65Zr0.35Se2", "space_group": "R3m", "property": "random alloy", "of": {"alloy": "Mo1-xZrxSe2", "x": 0.35}, "method": {"name": "r²SCAN+rVV10 on a special quasirandom cell of 60 atoms, at 0 K and without the entropy of mixing; the gap is HSE06's without spin–orbit coupling, from that cell's highest filled level to its lowest empty one", "program": "The DFT code, and icet 4.0 for the arrangement", "known_error": "We have no test on such magnets, and in our tests on 44 magnetic insulators of 3d metals HSE06 missed the measured gap by 0.7 eV on average."}, "notes": ["The gap is that of one small arrangement, whose outermost levels may lie on a few atoms, so it can differ in a larger cell.", "Without a U, r²SCAN's gap in a compound with moments on an open d shell can be several times too narrow, or missing.", "HSE06 can hold up the moments of an open d shell, and open a false gap in a compound that is really a metal, or make a real gap far too wide.", "The distances are means over each shared site's 6 nearest atoms.", "The formation energy is relative to bcc Mo, ω-Zr (lower in r²SCAN+rVV10 than its usual form) and trigonal Se."], "caution": "Some of these results are doubtful; see the notes after them.", "structure": {"cell": {"a": 3.45, "c": 19.344}, "sites": [[{"Mo": 0.65, "Zr": 0.35}, "3a", 0, 0, 0], ["Se", "3a", 0, 0, 0.2479], ["Se", "3a", 0, 0, 0.4191]], "relaxed_in": "r²SCAN+rVV10", "starting_structure": "one between the relaxed MoSe2 and ZrSe2, both begun in the structure of MoSe2, which is a calculated one from the Open Quantum Materials Database"}, "values": {"band_gap_eV": 0.42, "mixing_energy_meV_per_atom": 71.0, "interaction_parameter_eV_per_shared_site": 0.936, "formation_energy_eV_per_atom": -0.91, "net_spin_moment_μB_per_atom": 0.03, "mean_sizes_of_spin_moments_in_atomic_spheres_μB": {"Mo": 0.19}, "density_g_per_cm3": 6.3, "volume_Å3_per_atom": 22.15, "volume_above_vegards_law_percent": -0.7, "mean_nearest_neighbour_distances_Å": {"Mo–Se": 2.55, "Zr–Se": 2.67}}, "ground_state": {"method": "r²SCAN+rVV10", "program": "dft", "energy_above_hull_meV_per_atom": 130}, "notes_on_the_results": {"notes": ["Those differ slightly, which adds to the error of any difference between the runs, and can by itself fail a check.", "By a learned potential, ZrSe2 would distort in this structure and gain 2 meV per atom. Its energy and volume leave that out, while the alloy's cell was free to distort, so the mixing energy may be too low, and the departure from Vegard's law may be the distortion's.", "Among measured and predicted phases the hull is of MoSe2 (R3m) and ZrSe2 (P-3m1), and lies 59 meV per atom below the end members in this structure, from which the mixing energy is taken.", "The mixing energy takes the end members on the cell's own k-points, and would be 71.0 meV per atom with them on their usual meshes. In our tests on small cells of metals, the k-points left errors of up to 4 meV per atom in the mixing energy.", "Neither end member was found to have moments, and the cell was started with parallel spins on Zr. Another cell, which was started without spin, gave a mixing energy of 72.0 meV per atom, at x = 0.35. No other start was tried, so a lower state may exist.", "Of its spins, 1 of the 5 on Mo ended against the net moment, and none had turned over.", "The structure is the supercell's average, in MoSe2's symmetry, and the atoms lie up to 0.23 Å from its sites. A learned potential took the relaxation's first steps, and DFT finished it."]}, "run_times": {"this_property": ["r²SCAN+rVV10 single point, 2 runs (3 atoms): 5 s (196 k-points, spin-polarised) and 31 s (1,800 k-points) on 4 vCPUs (AMD EPYC).", "r²SCAN+rVV10 relaxation, 3 runs (3 atoms): from 3 s (196 k-points, 2 steps) to 7 s (722 k-points, 4 steps) on 4 vCPUs (AMD EPYC), summing to 15 s.", "r²SCAN+rVV10 single point with band energies, 3 runs (3 atoms, 196 k-points): from 3 s (bands at 19 k-points) to 5 s (bands at 112 k-points) on 4 vCPUs (AMD EPYC), summing to 11 s.", "The learned potential PET-MAD, first guess at the structure, which DFT may not use (3 atoms): 11 s on 4 vCPUs (AMD EPYC).", "r²SCAN+rVV10 single point, 7 runs (3 atoms): from 6 s (196 k-points, light settings) to 30 s (1,800 k-points) on 4 vCPUs (AMD EPYC), summing to 75 s.", "r²SCAN+rVV10 single point, 4 runs (60 atoms): from 2.4 min (48 k-points) to 8.2 min (90 k-points, spin-polarised) on 16 vCPUs (AMD EPYC), summing to 19 min.", "r²SCAN+rVV10 relaxation, 4 runs (3 atoms): from 9 s (196 k-points, 5 steps) to 12 s (500 k-points, 4 steps) on 4 vCPUs (AMD EPYC), summing to 42 s.", "r²SCAN+rVV10 relaxation, 2 runs (60 atoms, 18 k-points): 99 s (4 steps) and 6.5 min (spin-polarised, 7 steps) on 16 vCPUs (AMD EPYC).", "r²SCAN+rVV10 single point with band energies, 3 runs (3 atoms, 338 k-points): from 8 s (bands at 31 k-points) to 11 s (bands at 181 k-points) on 4 vCPUs (AMD EPYC), summing to 28 s.", "r²SCAN+rVV10 single point with band energies, 2 runs (60 atoms, 90 k-points, spin-polarised): 14 min (bands at 38 k-points) and 24 min (bands at 127 k-points) on 16 vCPUs (AMD EPYC).", "The learned potential PET-OMat, relaxations of the shaken end members, with the choice of their supercell (60 atoms): 2.1 min on 4 vCPUs (AMD EPYC).", "icet and the learned potential PET-OMat, search for a special quasirandom structure, and its relaxation to start DFT from (60 atoms): 71 s on 4 vCPUs (AMD EPYC).", "r²SCAN+rVV10 relaxation, unconverged, 2 runs (60 atoms, 18 k-points, 6 steps): 3.9 min and 8.7 min (spin-polarised) on 16 vCPUs (AMD EPYC).", "HSE06 single point with band energies (60 atoms, 4 k-points, bands at 3 k-points, spin-polarised): 3.7 h on 32 vCPUs (AMD EPYC).", "PBEsol+U single point, 6 runs (60 atoms, 4 k-points, spin-polarised): 22 to 65 s each on 16 vCPUs (AMD EPYC), summing to 4.4 min.", "PBEsol+U search for the lowest filling of the orbitals (60 atoms, 4 k-points, spin-polarised, light settings): 14 min on 16 vCPUs (AMD EPYC).", "HSE06 single point with band energies (60 atoms, 4 k-points, bands at 3 k-points, spin-polarised): 7.5 min on 32 vCPUs (AMD EPYC).", "Together these used 150 vCPU-hours.", "Its runs, timed or not, include those on its pure end members."]}}